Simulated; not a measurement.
{"formula": "Hf3IrCu2Al3", "space_group": "P-62m", "property": "optical response and colour of a metal", "method": {"name": "r²SCAN", "program": "dft", "known_error": "In our tests on 21 metals, its reflectance near 633 nm missed the measured one by 4 percentage points in the median, but by 19 to 28 in copper, TiN and AuAl₂, and in an earlier test by 38 in VN."}, "notes": ["The spectrum is that of independent particles, without local fields or spin–orbit coupling. The free electrons' damping isn't calculated, but taken as 0.1 eV. The transitions between bands are smeared by 0.1 eV, and their lifetimes, which would smooth peaks and dips, are left out.", "A reflectance is a flat surface's at normal incidence, and the colour is that of its mirror reflection in daylight. They and ε are means over polarisations. The film is free-standing and has that mean ε, and the sunlight is AM1.5G. The sphere is far smaller than the wavelength, and a value for a range is a mean over photon energy. The dip is the lowest clear local minimum from 390 to 750 nm, and its place is only rough.", "r²SCAN puts the filled d bands of Cu too high, so any transitions from them begin too low, in a true metal by some tenths of an eV.", "The lowest plasmon is taken as the first energy at which ε₁ rises through zero with an ε₂ under 2, or under 5 if that zero is sharp. The strongest peak of energy loss can lie far higher. Over 8 eV ε₁ often grazes zero, so the plasmon can be many eV wide, and another zero could have counted. Its energy hasn't been tested against measurement."], "values": {"unscreened_plasma_energy_of_free_electrons_eV": 3.21, "least_unscreened_plasma_energy_over_polarisations_eV": 2.71, "polarisation_of_plasmon_and_onset": "along c", "lowest_plasmon_eV": 16.58, "interband_onset_eV": null, "reflectance_percent": {"450 nm": 45, "550 nm": 51, "633 nm": 49, "650 nm": 49}, "permittivity_at_633_nm": {"ε1": 3.7, "ε2": 19}, "dip_in_reflectance": {"wavelength_nm": 470, "reflectance_percent": 42}, "interband_ε2": {"0.5 eV": 44, "0.75 eV": 28, "1 eV": 28, "1.25 eV": 29, "1.5 eV": 24, "2 eV": 20, "3 eV": 13, "5 eV": 9.2}, "colour_CIELAB": {"L*": 76, "a*": -1, "b*": 6, "C*": 6}, "sunlight_absorbed_by_an_opaque_piece_percent": 47, "daylight_through_a_10_nm_film_percent": 26, "width_of_hyperbolic_range_eV": 0.0, "absorption_of_a_small_sphere_in_water_um2_per_um3": {"400 to 700 nm": 15, "700 to 1350 nm": 5.8}, "mean_interband_ε2_from_800_to_2500_nm": 29}, "structure": {"cell": {"a": 6.482, "c": 4.067}, "sites": [["Hf", "3f", 0.4205, 0, 0], ["Ir", "1a", 0, 0, 0], ["Cu", "2d", "1/3", "2/3", 0.5], ["Al", "3g", 0.7529, 0, 0.5]], "relaxed_in": "r²SCAN", "starting_structure": "a calculated one from the Open Quantum Materials Database"}, "ground_state": {"method": "r²SCAN", "program": "dft", "energy_above_hull_meV_per_atom": 0, "magnetic_order": "none"}, "notes_on_the_results": {"notes": ["The free electrons' plasma energy is 3.21 eV (2.7 across c and 4.0 along c). The plasmon is given for light polarised along c, where the crystal conducts best. That polarisation's ε₁ first rises through zero at 1.54 eV, but with an ε₂ of 13 that is too damped to count as a plasmon. The lowest zero that is sharp, or has little loss, is the plasmon at 16.58 eV.", "For light polarised along c, the ε₂ of the transitions between bands is already over 1 at 0.3 eV, the lowest energy that is looked at, so no onset is given. A clear window, in which it stays under 1 just above the plasmon, is looked for only where the plasmon lies under 5 eV.", "At 633 nm, by axis, ε is 2.7 + 22i across c and 5.6 + 13i along c. Depending on the polarisation, it reflects 54% across c and 41% along c, a contrast of 13 points.", "Between 0.5 and 5 eV, a small sphere of it in water absorbs with its most prominent peak at 2.55 eV, where its cross-section for each volume is 19 μm² per μm³ and ε is 0.16 + 13i for the polarisation that absorbs most. By 5 eV that cross-section has risen further, to 50. The sphere's plasmon needs ε₁ near −3.5 and a small ε₂.", "From 0.64 eV to 1.54 eV, ε₁ is negative for one polarisation and positive for another, and that is the widest of several such stretches. But to count as hyperbolic it has to be larger in size than ε₂ in both, and no such range is 0.05 eV wide. Within that stretch it comes nearest at 0.84 eV, where ε is 14 + 34i across c and −14 + 26i along c."]}, "run_times": {"this_property": ["r²SCAN single point with independent-particle optics (9 atoms, 539 k-points, 137 bands, k·p interpolation between the k-points): 97 s on 4 vCPUs (AMD EPYC)."]}}